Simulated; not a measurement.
{"formula": "Ba(IO3)2·H2O", "space_group": "C2/c", "property": "the elastic constants, and the bulk, shear and Young's moduli", "method": {"name": "small strains, starting from the crystal as relaxed in r²SCAN", "program": "VASP 6.6.1", "run_in": "r²SCAN", "as_run": ["VASP strained the relaxed crystal, in r²SCAN."], "in_general": "The cell is strained slightly along each independent direction, its atoms are relaxed, and the elastic constants are read from the stresses, in the ground state's own method and magnetic order. The moduli are Hill's means for a dense polycrystal at 0 K. They say how a perfect crystal gives at first, and nothing of when it yields or breaks. Our DFT code, VASP or ABINIT gives the forces and stresses, and our own scripts fit the constants to them. Outside our DFT code they also relax the atoms, and they correct VASP's stress for its cutoff."}, "notes": ["VASP strained the relaxed crystal, in r²SCAN."], "caution": "Some of these results are doubtful; see the notes after them.", "values": {"bulk_modulus_in_GPa": null, "shear_modulus_in_GPa": null, "Young's_modulus_in_GPa": null}, "structure": {"cell": {"a": 13.214, "b": 8.021, "c": 9.024, "beta": 131.36}, "sites": [["Ba", "4e", 0, 0.1398, 0.25], ["H", "8f", 0.0328, 0.265, 0.8626], ["I", "8f", 0.186, 0.464, 0.6959], ["O", "4e", 0, 0.8043, 0.25], ["O", "8f", 0.0873, 0.3449, 0.0925], ["O", "8f", 0.1471, 0.0493, 0.6342], ["O", "8f", 0.1844, 0.4076, 0.5007]], "relaxed_in": "r²SCAN", "starting_structure": "a measured one from the Crystallography Open Database"}, "notes_on_the_results": {"notes": ["Stiffness: a strain of about 1% moves atoms by up to 0.26 Å, too far for the stresses to be taken as linear in it, so there are no reliable elastic constants. The crystal is very soft along that motion, or unstable. Atoms of the site O1 move furthest, one of them roughly along [101], under the strain ε₂ = −1%, ε₄ = +1.5% (x along a and y in the plane of a and b).", "A linear fit to the stresses all the same gives, in GPa, C₁₁ = 57.0, C₁₂ = 20.1, C₁₃ = 19.1, C₂₂ = 45.5, C₂₃ = 26.8, C₃₃ = 91.6, C₄₄ = 11.7, C₅₅ = 12.7, C₆₆ = −0.3, C₁₅ = 1.6, C₂₅ = −4.8, C₃₅ = 2.7, C₄₆ = 6.2 (atoms relaxed under strains of about 1%, x along a and y in the plane of a and b). By those the crystal would be mechanically unstable. These numbers may be far off, and don't count as results."]}, "run_times": {"this_calculation": ["The learned potential PET-OMat, finite-difference Hessian to precondition DFT's relaxation, 8 runs (24 atoms): 16 to 21 s each on 4 vCPUs (AMD EPYC), summing to 2.4 min.", "VASP, r²SCAN relaxation in a fixed cell for the elastic constants, 8 runs (24 atoms, 60 k-points): from 13 min (4 steps) to 69 min (15 steps) on 16 vCPUs (AMD EPYC), summing to 5.4 h.", "Together these used 86 vCPU-hours."]}}